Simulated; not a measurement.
{"formula": "Al3BC", "space_group": "P6_3/mmc", "property": "electronic permittivity and Born charges", "method": {"name": "HSE06 perturbation theory, with the ions held, on the structure from r²SCAN", "program": "dft", "known_error": "In our tests of HSE06 on 19 crystals without moments, the electronic permittivity was typically 2% from the measured one, and at worst 35% too low."}, "notes": ["The indices and the reflectance, at normal incidence, hold well below the gap and above the vibrations, and the polarisability is by Clausius and Mossotti's relation. A single permittivity is a mean over directions, and the single index and the reflectance follow from the mean electronic permittivity. The principal indices are listed lowest first, and the birefringence is their spread.", "Tensors have x along a and y in the plane of a and b, and a Born tensor is that of the atom at its site's listed position, with a row for each direction of the field. An element's sites are numbered in the structure's order.", "The structure's stability wasn't tested in HSE06."], "caution": "Some of these results are doubtful; see the notes after them.", "values": {"electronic_permittivity": 10.3, "refractive_index": 3.21, "principal_refractive_indices": [3.071, 3.071, 3.475], "birefringence": 0.405, "reflectance_below_the_gap": 0.276, "electronic_polarisability_Å3_per_formula_unit": 10.9, "electronic_permittivity_tensor": [[9.43, 0, 0], [0, 9.43, 0], [0, 0, 12.1]], "born_charges_e": [{"site": "Al1", "mean": 2.9, "tensor": [[2.26, 0, 0], [0, 2.26, 0], [0, 0, 4.18]]}, {"site": "Al2", "mean": 2.3, "tensor": [[2.32, 0, 0], [0, 2.32, 0], [0, 0, 2.27]]}, {"site": "B", "mean": -3.92, "tensor": [[-4.06, 0, 0], [0, -4.06, 0], [0, 0, -3.62]]}, {"site": "C", "mean": -3.58, "tensor": [[-2.83, 0, 0], [0, -2.83, 0], [0, 0, -5.1]]}]}, "structure": {"cell": {"a": 3.486, "c": 11.474}, "sites": [["Al", "2b", 0, 0, 0.25], ["Al", "4f", "1/3", "2/3", 0.0757], ["B", "2a", 0, 0, 0], ["C", "2c", "1/3", "2/3", 0.25]], "relaxed_in": "r²SCAN", "starting_structure": "a calculated one from the Materials Project"}, "ground_state": {"method": "r²SCAN", "program": "dft", "energy_above_hull_meV_per_atom": 8, "magnetic_order": "none"}, "notes_on_the_results": {"notes": ["Where the gap without exact exchange is narrow or closed, as it is here, HSE06's electronic permittivity can be far off.", "The remaining notes are on the crystal's structure and ground state.", "The crystal lies 8 meV per atom above another structure of this formula, one from our own calculations in space group Pnma.", "At its size, the gap in r²SCAN is typically 20 to 40% too narrow, by our tests, and can be under half the real one."]}, "run_times": {"this_property": ["HSE06 single point (10 atoms, 50 k-points): 6 s on 16 vCPUs (AMD EPYC).", "HSE06 DFPT permittivity and Born charges with their ground state (10 atoms, 50 k-points, 1,944-point k-mesh for the field's response in a reduced basis, 32-point k-mesh for the exact exchange in that response): 8.6 min on 16 vCPUs (AMD EPYC).", "Together these used 2.3 vCPU-hours."]}}